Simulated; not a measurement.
{"formula": "(N2H6)Cl2", "space_group": "Pa-3", "property": "relaxed structure and formation energy", "method": {"name": "r²SCAN+rVV10", "program": "dft", "known_error": "On molecular and organic crystals with hydrogen in our tests, none with a Hubbard U, it put 14 formation energies 0.1 eV per atom below their measured enthalpies, and made volumes 5% too small, on average. Its competing phases and elements may have used any of our builds. Put on one zero, their energies agreed within 0.13 meV per atom in nine of ten, but about one magnetic run in fifty ended in another state."}, "notes": ["The hull is built from a list of measured and predicted phases of these elements, in the same method. Most of those were relaxed by a learned potential and then loosely by DFT, which in a few left the potential's cell as it was.", "The formation energy leaves out zero-point energy, which matters with so much hydrogen, and in our tests those of compounds rich in N–H bonds lay 0.06 to 0.19 eV per atom below their measured enthalpies.", "The cohesive energy is relative to free atoms, and not to free molecules.", "The formation energy is relative to N₂ molecules, H₂ molecules and Cl₂ molecules.", "In a crystal of molecules, the gap in r²SCAN+rVV10 was typically 35 to 45% narrower than by G₀W₀ in our tests."], "caution": "Some of these results are doubtful; see the notes after them.", "structure": {"cell": {"a": 7.811}, "sites": [["N", "8c", 0.0532, 0.0532, 0.0532], ["H", "24d", 0.0257, 0.6402, 0.3811], ["Cl", "8c", 0.278, 0.278, 0.278]], "relaxed_in": "r²SCAN+rVV10", "before_relaxation": {"source": "a measured one from the Crystallography Open Database", "space_group": "Pa-3", "cell": {"a": 7.873}, "sites": [["N", "8c", 0.0524, 0.0524, 0.0524], ["H", "24d", 0.0133, 0.6227, 0.3953], ["Cl", "8c", 0.2791, 0.2791, 0.2791]]}}, "values": {"formation_energy_eV_per_atom": -0.538, "energy_above_hull_meV_per_atom": 116, "cohesive_energy_eV_per_atom": 3.16, "band_gap_eV": 5.93, "gap_is_direct": false, "least_direct_gap_eV": 5.98, "density_g_per_cm3": 1.46, "volume_Å3_per_atom": 11.91, "magnetic_order": "none", "dimensions_of_bonding": 0, "is_polar": false, "nearest_neighbours_Å": {"N–H": 1.05, "H–Cl": 2.04}, "neighbours": {"N": "3 H at 1.05 Å and 1 N at 1.44 Å", "H": "1 N at 1.05 Å, facing 1 Cl at 2.04 Å (N–H···Cl 167°)", "Cl": "3 H at 2.04 Å"}, "lowest_mixture_of_other_formulas": [{"formula": "NH4Cl", "space_group": "P-43m", "share_of_atoms": 0.667, "formation_energy_eV_per_atom": -0.706, "structure_is_from": "the Materials Project"}, {"formula": "NH4(HCl)3Cl", "space_group": "R3c", "share_of_atoms": 0.267, "formation_energy_eV_per_atom": -0.674, "structure_is_by_analogy": true}, {"formula": "N2", "space_group": "P4_2/mnm", "share_of_atoms": 0.067, "formation_energy_eV_per_atom": -0.047, "structure_is_from": "the Materials Project"}], "energy_above_that_mixture_meV_per_atom": 116}, "measured": ["Measured at 291 K: a = 7.873 Å (Kruszynski and Trzesowska, Acta Crystallographica E, 2007; COD 2215685). The relaxed volume is 2.3% smaller. In the measured cell, the relaxed fractional coordinates put every atom but H within 0.02 Å of its measured place, and every H within 0.21 Å. A measured place of H is often rough, above all where it was found with X-rays, which hardly see H and put it too near the atom that it is bonded to.", "Measured: density 1.42 g/cm³ (cubic).", "Measured: density 1.4 g/cm³ (solid).", "Measured: formation enthalpy -87.8 kcal/mol (solid, 298 K).", "Measured: formation enthalpy -367 kJ/mol, or -0.38 eV/atom (solid, 298 K).", "Measured: volume 12.20 Å³/atom (291 K, diffraction)."], "notes_on_the_results": {"notes": ["DFT reaches this structure both by itself and after a learned potential has taken the relaxation's first steps. No distortion of lower symmetry was looked for, except any that an order of spins or orbitals brings, so the crystal may be unstable against one.", "The strongest bonds, judged by their lengths, form separate N₂H₆ groups and single Cl atoms, and the shortest contact between those is H–Cl at 2.04 Å. Between atoms other than H it is N–Cl at 3.04 Å.", "Learned potentials relaxed some other structures of this formula and put them higher, and DFT didn't calculate them, so one may still be lower.", "The relaxed crystal is itself among the listed phases, one from the Materials Project, and the Materials Project or the COD lists a sample in its space group.", "No moments survive from a start with parallel spins.", "The band gap is indirect, from X to Γ. The least direct gap lies at Γ."]}, "run_times": {"relaxation_and_ground_state": ["The learned potential PET-MAD, first guess at the structure, which DFT may not use (40 atoms): 15 s on 4 vCPUs (AMD EPYC).", "r²SCAN+rVV10 single point, 2 runs (40 atoms, 3×3×3 k-mesh, spin-polarised): 6 to 7 s each on 16 vCPUs (AMD EPYC).", "r²SCAN+rVV10 relaxation, 4 runs (40 atoms): from 7 s (3×3×3 k-mesh, 6 steps) to 13 s (3×3×3 k-mesh, 8 steps) on 16 vCPUs (AMD EPYC), summing to 36 s.", "r²SCAN+rVV10 single point with band energies, 2 runs (40 atoms, 3×3×3 k-mesh): 8 s (bands at 23 k-points) and 9 s (bands at 18 k-points) on 16 vCPUs (AMD EPYC).", "Together these used 19 vCPU-minutes."]}}